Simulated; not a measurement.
{"title": "On chlorinated monoclinic HfO₂(-111), with 9.2 Cl per nm², one Hf atom takes 1 NH₃", "sort": "ligand addition", "process": "A model of a step in thermal atomic layer etching. Materials and reagents are varied systematically, so this pair needn't be a known or workable etch.", "surface": "chlorinated monoclinic HfO₂(-111), with 9.2 Cl per nm². The reacting atom is one of the top Hf atoms, chosen for its bonds to Cl. As prepared it has 4 O and 3 Cl as neighbours, of which no Cl is terminal. But the starting surface here is a rebuilt form that a search found, 0.76 eV below the prepared one in r²SCAN+rVV10, in which the Hf atom has already come out onto the surface, 3.2 Å from its site, and has 5 Cl and 1 O as neighbours. Some O and Cl have also changed sites.", "notation": "Each energy is that of its equation's right side less the left, so it's negative where energy is released. What isn't in square brackets is a gas.", "series": [{"series": "On chlorides, heavier halides and chlorinated surfaces, a metal atom takes 1 NH₃", "what_changes": "the surface", "here": "chlorinated monoclinic HfO₂(-111), with 9.2 Cl per nm²"}, {"series": "On surfaces of HfO₂ that end in a halide, a metal atom takes 1 NH₃", "what_changes": "the face or the site", "here": "chlorinated monoclinic HfO₂(-111), with 9.2 Cl per nm²"}, {"series": "On chlorinated monoclinic HfO₂(-111), with 9.2 Cl per nm², one Hf atom takes 1 of a neutral base", "what_changes": "the ligand", "here": "NH₃"}, {"series": "On chlorinated monoclinic HfO₂(-111), with 9.2 Cl per nm², one Hf atom takes one NH₃ after another", "what_changes": "their number", "here": 1}], "method": {"slab": "The slab was cut from the bulk crystal, with 3 trilayers, of which the lowest is held. Some of the top layer's O were each exchanged for two Cl, at places that were sought with the learned potential PET-MAD and ranked in r²SCAN+rVV10. Its back has the same ending, which is held too. For this record DFT relaxed all but the 42 held atoms of the slab's 120 (Hf₃₆O₆₀Cl₂₄), in a periodic cell of 11.87 by 12.09 Å at 114° (1.31 nm²) that is 30 Å high.", "dft": "Plane-wave PAW DFT in our DFT code, with a cutoff of 570 eV (around which the plane waves fade out), the Γ point alone, Gaussian smearing of 0.02 eV and a dipole correction. Each gas is one molecule in a box, at the same cutoff. Structures were converged on r²SCAN+rVV10's own forces, to 0.03 eV/Å unless a doubt says otherwise, by our optimiser, in which a learned potential only chooses the next point. Each energy is then a single point with a search for lower electronic states, magnetic ones included. The values in HSE06-D3(BJ), rev-vdW-DF2, RPBE and ωB97M-V are such single points on r²SCAN+rVV10's structures, and not those methods' own minima or saddles. RPBE has no dispersion term, so can put a state that dispersion binds, as it does a large adsorbed molecule, far too high.", "search": "Each changed surface was searched with the potential PET-MAD-S 1.6, learned from r²SCAN without spin, with D3(BJ) added, in 288 to 528 relaxations from random starts, short hot dynamics, ligands placed anew and hops of anions. Only forms in which every ligand is whole and bonded to the reacting atom, and no other metal atom has moved by over 1.6 Å, were counted. Those counts include a deeper search, from new starts and with more moves of anions, for the starting surface, the surface with 1 NH₃ on its Hf atom and the surface without its Hf atom and 4 Cl. The prepared surface stays the start unless DFT puts another form over 0.1 eV lower. The vacancy was also searched without the limit on moves, which gained 0.1 eV at most. More starts were then made from these states' forms and their relatives' (with other ligands, or more or fewer, on this slab or a like one), and most were first relaxed and ranked with a second learned potential. Such a start led DFT to the given form of [the starting surface] and [the surface with 1 NH₃ on its Hf atom]. This record's counts and times leave out that ranking, and the starts that weren't kept. Molecules' shapes and spins were searched with the learned potential OrbMol-v2. DFT relaxed the lowest one or few of each, and its own lowest is given. A lower form may exist."}, "known_errors": ["This sort of step hasn't been checked against measurements on surfaces.", "A search with twice the effort and another seed led DFT to a form of one of the changed surfaces over 0.1 eV lower in 11 of 46 repeated cases (by up to 1.33 eV). Those repeats were made without any deeper search. On halides, slabs with 1.5 to 2.1 times the atoms changed 12 cases' energies by 0.076 eV on average (2.1% of their mean size), and by at most 0.22. VASP, on the same structures and where it found the same total moments, changed 26 cases' energies by 0.035 eV on average (1.3% of their mean size), and by at most 0.18. A finer k-mesh changed 24 cases' energies by 0.007 eV on average (0.2% of their mean size), and by at most 0.08.", "With two or more ligands on the atom, one search alone can miss a far lower form. ", "Molecules and crystals passed our check of the changes between like cases, against measured or tabulated enthalpies, which include the vibrations that these energies lack. r²SCAN+rVV10's mean errors, with their shares of the enthalpies' mean size, were 0.17 eV (5%) for 19 sublimations of halides, 0.10 eV (9%) for 13 gaseous dimers and adducts, 0.31 eV (33%) for 9 gas reactions that each exchange two to four F for Cl (half of it from InF₃ alone) and 0.33 eV (35%) for 4 reactions that form gaseous acetylacetonates. In the first two groups its values mostly lie above the enthalpies. On r²SCAN+rVV10's structures the four shares were 4, 8, 50 and 52% in HSE06-D3(BJ); 11, 10, 39 and 46% in rev-vdW-DF2; 43, 42, 41 and 53% in RPBE; 4, 5, 35 and 24% in ωB97M-V.", "Energies are electronic ones, extrapolated to no smearing, with no zero-point, thermal or entropy terms and no spin–orbit coupling. They hold for this slab and coverage, and the slab's size wasn't varied for this case.", "These are differences between minima. No barrier was calculated, nor any decomposition of the ligands, and each gas is the one written molecule, though some would condense or form larger ones."], "doubts": ["Its Cl are crowded, as close as about 3 Å, so taking one off also releases strain."], "values": [{"quantity": "energy to take up the last ligand", "definition": "[the starting surface] + NH₃ → [the surface with 1 NH₃ on its Hf atom]", "eV": {"r²SCAN+rVV10": -1.0, "HSE06-D3(BJ)": -0.97, "rev-vdW-DF2": -0.89, "ωB97M-V": -1.03}}, {"quantity": "energy for the atom to leave with its ligands", "definition": "[the surface with 1 NH₃ on its Hf atom] → [the surface without its Hf atom and 4 Cl] + HfCl₄(NH₃)", "eV": {"r²SCAN+rVV10": 2.2, "HSE06-D3(BJ)": 2.47, "rev-vdW-DF2": 1.8, "ωB97M-V": 2.46}}, {"quantity": "energy for the atom to leave as its plain halide", "definition": "[the starting surface] → [the surface without its Hf atom and 4 Cl] + HfCl₄", "eV": {"r²SCAN+rVV10": 2.27, "HSE06-D3(BJ)": 2.53, "rev-vdW-DF2": 1.85, "RPBE": 0.02, "ωB97M-V": 2.51}, "agreement": "The 4 methods with dispersion agree on the sign, and span 0.68 eV, or 30% of r²SCAN+rVV10's value."}, {"quantity": "energy of the whole removal from this site", "definition": "[the starting surface] + NH₃ → [the surface without its Hf atom and 4 Cl] + HfCl₄(NH₃)", "eV": {"r²SCAN+rVV10": 1.2, "HSE06-D3(BJ)": 1.5, "rev-vdW-DF2": 0.91, "ωB97M-V": 1.43}}], "notes": ["Around the vacancy, 1 of the surface's own O has changed site. That state's energy includes this, on which the methods can differ much."], "states": {"about": "All of these are r²SCAN+rVV10's, unless a key names another method. An atom's number is its place in the cell, and a bonded neighbour is any atom within about 1.3 times the sum of the covalent radii. A slab's gap and edges are those of the whole thin slab at its k-points, surface states and underside included, so they aren't the material's own. Where a molecule has no bound empty level, its LUMO is a state of its box. The dipole is the whole cell's, and is positive where its positive end is on top. Numbers differ from state to state. Positions are those of the reacting atom, its ligands and their bonded neighbours, or of the atoms around a vacancy, with the vacuum along +z.", "each": [{"state": "the starting surface", "formula": "Hf₃₆O₆₀Cl₂₄", "other_starts_relaxed_by_dft_lie_higher_by_eV": [0.72, 0.72, 0.75, 0.76], "bonded_neighbours_Å": {"Hf107": "O104 2.06, Cl109 2.29, Cl110 2.34, Cl120 2.50, Cl114 2.52, Cl116 2.86"}, "bonds_that_tie_it_to_the_surface_Å": {"Hf107": [2.06, 2.5, 2.52, 2.86]}, "bader_charges_e": {"Hf107": 2.5}, "gap_eV": {"r²SCAN+rVV10": 3.55, "HSE06-D3(BJ)": 4.51}, "band_edges_from_the_vacuum_eV": {"r²SCAN+rVV10": {"highest_filled": -7.9, "lowest_empty": -4.36}, "HSE06-D3(BJ)": {"highest_filled": -8.5, "lowest_empty": -4.0}}, "dipole_e_Å": -0.1, "positions_Å": "O104 6.71 9.08 15.71; Hf107 6.29 8.54 17.65; Cl109 7.94 8.76 19.23; Cl110 4.61 7.65 19.00; Cl114 7.03 6.25 16.92; Cl116 3.93 8.69 16.04; Cl120 5.54 10.93 17.63"}, {"state": "the surface with 1 NH₃ on its Hf atom", "formula": "Hf₃₆NH₃O₆₀Cl₂₄", "other_starts_relaxed_by_dft_lie_higher_by_eV": [0.22, 0.32, 0.36, 1.09], "bonded_neighbours_Å": {"Hf107": "O104 2.06, N121 2.29, Cl109 2.33, Cl110 2.38, Cl120 2.51, Cl115 2.74"}, "bonds_that_tie_it_to_the_surface_Å": {"Hf107": [2.06, 2.51, 2.74]}, "ligands'_bonds_to_metal_atoms_Å": ["NH₃: N121–Hf107 2.29"], "rise_from_its_starting_place_Å": 0.33, "bader_charges_e": {"Hf107": 2.54, "N121": -1.22, "sum over the ligands": 0.09}, "gap_eV": {"r²SCAN+rVV10": 3.65, "HSE06-D3(BJ)": 4.64}, "band_edges_from_the_vacuum_eV": {"r²SCAN+rVV10": {"highest_filled": -7.58, "lowest_empty": -3.93}, "HSE06-D3(BJ)": {"highest_filled": -8.2, "lowest_empty": -3.56}}, "dipole_e_Å": 0.2, "positions_Å": "O104 6.79 9.25 15.92; Hf107 6.87 9.37 17.98; Cl109 5.28 8.06 19.05; Cl110 7.47 10.75 19.83; Cl115 9.12 10.63 17.01; Cl120 5.25 11.23 17.52; N121 8.46 7.98 18.86; H122 9.30 7.79 18.31; H123 8.05 7.07 19.05; H124 8.76 8.39 19.74"}, {"state": "NH₃", "formula": "NH₃", "bader_charges_e": {"N1": -1.05}}, {"state": "the surface without its Hf atom and 4 Cl", "formula": "Hf₃₅O₆₀Cl₂₀", "other_starts_relaxed_by_dft_lie_higher_by_eV": [0.0, 0.34, 0.34, 0.5], "bonded_neighbours_Å": {"Cl115": "Hf94 2.48, Hf101 2.60", "O104": "Hf88 1.93, Hf101 1.98", "Hf101": "O104 1.98, O98 1.98, O77 2.00, O93 2.15, O87 2.29, Cl115 2.60", "Hf94": "O99 2.06, O85 2.11, O82 2.12, O93 2.16, O73 2.22, Cl115 2.48, Cl111 2.68", "Cl108": "Hf59 2.53, Hf89 2.55", "Cl109": "Hf95 2.54, Hf100 2.62", "Hf89": "O105 2.04, O80 2.05, O85 2.20, O83 2.25, O71 2.34, Cl114 2.38, Cl108 2.55", "Hf88": "O104 1.93, O84 2.08, O92 2.14, O79 2.20, O72 2.24, O87 2.26, Cl113 2.69"}, "gap_eV": {"r²SCAN+rVV10": 3.48, "HSE06-D3(BJ)": 4.45}, "dipole_e_Å": 0.34, "positions_Å": "Hf88 2.24 9.04 14.48; Hf89 7.80 5.41 14.71; Hf94 8.46 9.37 14.71; Hf101 5.12 10.62 14.81; O104 3.85 9.27 15.52; Cl108 5.81 6.82 13.96; Cl109 3.71 5.14 16.27; Cl115 6.57 9.03 16.29"}, {"state": "HfCl₄(NH₃)", "formula": "HfNH₃Cl₄", "bonded_neighbours_Å": {"Hf1": "Cl5 2.33, Cl4 2.34, Cl3 2.34, Cl2 2.34, N6 2.39"}, "bader_charges_e": {"Hf1": 2.45, "Cl2": -0.64, "Cl3": -0.64, "Cl4": -0.64, "N6": -1.14}, "homo_lumo_gap_eV": {"r²SCAN+rVV10": 5.45, "HSE06-D3(BJ)": 6.39}, "positions_Å": "Hf1 8.46 8.95 8.05; Cl2 9.79 7.47 6.83; Cl3 6.22 8.38 8.40; Cl4 9.51 10.25 9.69; Cl5 8.17 10.60 6.43; N6 8.76 7.27 9.72; H7 8.29 7.51 10.58; H8 9.74 7.13 9.93; H9 8.39 6.37 9.41"}, {"state": "HfCl₄", "formula": "HfCl₄", "bonded_neighbours_Å": {"Hf1": "Cl5 2.30, Cl4 2.30, Cl2 2.30, Cl3 2.30"}, "bader_charges_e": {"Hf1": 2.39, "Cl5": -0.6}}]}, "run_times": ["r²SCAN+rVV10 relaxation in our DFT code, with the learned potential PET-MAD choosing the steps, 22 runs (115 to 124 atoms): 49 to 241 s each on 16 vCPUs (AMD EPYC, AMD EPYC 9755, Intel Xeon, Intel Xeon 6975P-C).", "r²SCAN+rVV10 single point in our DFT code, with a search for lower electronic states, 22 runs (115 to 124 atoms): 109 to 306 s each on 16 vCPUs (AMD EPYC, AMD EPYC 9755).", "search for low forms with the learned potential PET-MAD and D3(BJ), 4 runs (115 to 124 atoms): 1,210 to 3,514 s each on 16 vCPUs (AMD EPYC, Intel Xeon).", "search for low forms with the learned potential PET-MAD and D3(BJ), 3 runs (115 to 120 atoms): 1,703 to 2,134 s each on 32 vCPUs (AMD EPYC, Intel Xeon).", "rev-vdW-DF2 single point in our DFT code, with a search for lower electronic states, 4 runs (115 to 124 atoms): 59 to 175 s each on 16 vCPUs (AMD EPYC, AMD EPYC 9755).", "RPBE single point in our DFT code, with a search for lower electronic states, 4 runs (115 to 124 atoms): 42 to 152 s each on 16 vCPUs (AMD EPYC, AMD EPYC 9755).", "HSE06-D3(BJ) single point in our DFT code, with a search for lower electronic states, 2 runs (120 to 124 atoms): 22 to 23 s each on one H100.", "ωB97M-V single point in our DFT code, with a search for lower electronic states, 2 runs (120 to 124 atoms): 77 to 86 s each on one H100.", "search for a molecule's low forms with the learned potential OrbMol-v2, 3 runs (5 to 9 atoms): 9 to 17 s each on 8 vCPUs (AMD EPYC, Intel Xeon).", "r²SCAN+rVV10 relaxation of a molecule in our DFT code, with the learned potential OrbMol-v2 choosing the steps, 3 runs (4 to 9 atoms): 15 to 25 s each on 16 vCPUs (AMD EPYC).", "r²SCAN+rVV10 single point of a molecule in our DFT code, with a search for lower electronic states, 3 runs (4 to 9 atoms): 36 to 86 s each on 8 vCPUs (AMD EPYC).", "rev-vdW-DF2 single point of a molecule in our DFT code, with a search for lower electronic states, 3 runs (4 to 9 atoms): 23 to 38 s each on 8 vCPUs (AMD EPYC).", "RPBE single point of a molecule in our DFT code, with a search for lower electronic states, 3 runs (4 to 9 atoms): 12 to 24 s each on 8 vCPUs (AMD EPYC).", "HSE06-D3(BJ) single point of a molecule in our DFT code, with a search for lower electronic states (4 atoms): 23 s on 8 vCPUs (AMD EPYC).", "ωB97M-V single point of a molecule in our DFT code, with a search for lower electronic states (4 atoms): 68 s on 8 vCPUs (AMD EPYC).", "HSE06-D3(BJ) single point in our DFT code, with a search for lower electronic states (115 atoms): 23 s on one H200.", "ωB97M-V single point in our DFT code, with a search for lower electronic states (115 atoms): 60 s on one H200.", "HSE06-D3(BJ) single point of a molecule in our DFT code, with a search for lower electronic states, 2 runs (5 to 9 atoms): 10 to 12 s each on one H100.", "ωB97M-V single point of a molecule in our DFT code, with a search for lower electronic states, 2 runs (5 to 9 atoms): 15 to 16 s each on one H200.", "HSE06-D3(BJ) single point in our DFT code, with a search for lower electronic states (115 atoms): 547 s on 16 vCPUs (AMD EPYC).", "ωB97M-V single point in our DFT code, with a search for lower electronic states (115 atoms): 2,744 s on 16 vCPUs (AMD EPYC)."]}